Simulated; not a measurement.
{"formula": "LiTaO3", "space_group": "R3c", "property": "a dopant's or impurity's charge states, levels and formation energy", "of": {"defect": "Pd on Li's site"}, "series": ["Guests on Li's site in LiTaO3 (R3c)", "Pd on Li's site in different crystals"], "results": {"r²SCAN": {"method": {"name": "r²SCAN supercell at one k-point, searched from several starting structures in PBEsol, corrected for its size, and set against HSE06's band edges, with the energies of the states that are stable or nearly so from a larger supercell of 190 atoms", "program": "VASP 6.6.1 for the supercells and the alignment of the band edges, and our DFT code for the host's permittivities, gap in HSE06 and competing phases, with our own scripts for the search, the relaxations and the size correction", "known_error": "As it's run here, against 33 measured levels of 4d and 5d metals on a site (21 in Si or Ge), this method was 0.18 eV off on average, or 14% of the gap (35% at worst), and mostly too high, where guessing mid-gap is 26% off. Any that it didn't find in the gap (5) count as at its edge. That passed our mark. The tests of the method as it's run here weren't blind: the calculation, and our rules for which values count, were refined after results on those cases had been seen, though nothing was fitted to them. Formation energies were checked only for 8 interstitial 3d metals in Si, and were 0.43 eV (16%) from measured ones on average, and mostly too low.", "formation_energies": "They are VASP's, all lowered by 0.10 eV, which is our DFT code's difference from it on single points at a charge of +1, each with its own elements. That is because VASP's PAW files here are lighter."}, "values": {"host_band_gap_in_HSE06_eV": 5.44, "stable_charges": [3, 2, 1, 0, -1], "further_charges_may_be_stable": true, "transition_levels": [{"charges": "+3/+2", "above_valence_band_eV": 2.42, "below_conduction_band_eV": 3.02}, {"charges": "+2/+1", "above_valence_band_eV": 2.48, "below_conduction_band_eV": 2.96}, {"charges": "+1/0", "above_valence_band_eV": 3.54, "below_conduction_band_eV": 1.89}, {"charges": "0/-1", "above_valence_band_eV": 3.65, "below_conduction_band_eV": 1.78}], "formation_energy_with_fermi_level_at_valence_band_top_eV": {"+3": -6.33, "+2": -3.9, "+1": -1.43, "0": 2.12, "-1": 5.77}, "formation_energy_with_fermi_level_in_mid_gap_eV": 1.29, "growth_for_these_energies": {"favours_the_defect": "most", "chemical_potentials_from_elements_at_0_K_eV": {"Pd": 0.0, "Li": -3.27}, "in_equilibrium_with": ["elemental Pd", "solid PdO from the Materials Project", "solid LiTa₃O₈ from the Materials Project"]}, "unpaired_electrons": {"+3": 0, "+2": 1, "+1": 2, "0": 1, "-1": 0}, "capture_of_a_carrier": {"charge_before": 2, "captures": "electron", "zero_phonon_line_eV": 2.96, "relaxation_energy_eV": 1.22, "mean_phonon_energy_meV": 65, "huang_rhys_factor": 18.7, "classical_barrier_to_nonradiative_capture_eV": 0.62, "emission_peak_if_radiative_eV": 1.74, "emission_width_at_300_K_eV": 0.72}}, "bader_charges": {"method": "Bader's partition of r²SCAN's density in our DFT code, on VASP's structures and spins, in units of e. They are usually much smaller than formal charges.", "by_the_cell's_charge": {"+3": {"guest": 1.5, "atom_that_it_replaces": 0.91, "nearest_neighbours": [{"element": "O", "count": 6, "mean_charge": -1.16, "in_the_perfect_crystal": -1.32}]}, "+2": {"guest": 1.27, "atom_that_it_replaces": 0.91, "nearest_neighbours": [{"element": "O", "count": 6, "mean_charge": -1.21, "in_the_perfect_crystal": -1.32}]}, "+1": {"guest": 1.05, "atom_that_it_replaces": 0.91, "nearest_neighbours": [{"element": "O", "count": 6, "mean_charge": -1.26, "in_the_perfect_crystal": -1.32}]}, "0": {"guest": 0.65, "atom_that_it_replaces": 0.91, "nearest_neighbours": [{"element": "O", "count": 6, "mean_charge": -1.27, "in_the_perfect_crystal": -1.32}]}, "−1": {"guest": 0.24, "atom_that_it_replaces": 0.91, "nearest_neighbours": [{"element": "O", "count": 3, "mean_charge": -1.25, "in_the_perfect_crystal": -1.32}]}}}, "second_code": {"method": "Our DFT code repeated the stable states in r²SCAN as single points on VASP's structures and spins, with its own PAW files and its own energies of the elements. It then searched each for a lower electronic state, with the spin free and the atoms held. The structures, the band edges, any change in a larger supercell and any hydrogen-like estimate are taken from the first calculation, so those aren't checked.", "levels_above_valence_band": {"(+3/+2)": {"VASP_eV": 2.42, "dft_eV": 2.43, "difference_as_percent_of_the_gap": 0.1}, "(+2/+1)": {"VASP_eV": 2.48, "dft_eV": 2.46, "difference_as_percent_of_the_gap": -0.3}, "(+1/0)": {"VASP_eV": 3.54, "dft_eV": 3.55, "difference_as_percent_of_the_gap": 0.2}, "(0/−1)": {"VASP_eV": 3.65, "dft_eV": 3.68, "difference_as_percent_of_the_gap": 0.5}}, "formation_energy_from_the_elements_in_mid_gap": {"VASP_eV": 4.66, "dft_eV": 4.56, "difference_as_percent": -2.1}, "search_by_charge": {"+3": "It found no state more than 0.05 eV lower.", "+2": "It found no state more than 0.05 eV lower.", "+1": "It found no state more than 0.05 eV lower.", "0": "It found no state more than 0.05 eV lower.", "−1": "It found no state more than 0.05 eV lower."}}, "g0w0": {"method": "Our DFT code ran G₀W₀ from r²SCAN, without spin–orbit coupling, on the host's own cell, with a k-mesh of 3×3×3, and on the defect's closed shells, with the supercell's 80 sites and one k-point. A closed shell's quasiparticle gives the level with the atoms held, and our own code corrects that for the cell's size, taking its charge as a point. VASP's energy of the relaxation that follows is added where an electron leaves, and subtracted where one arrives. A level that takes several electrons at once is the mean of its steps. These levels weren't converged in the cell's size or checked against measurements, and a d or f level can depend strongly on the functional from which G₀W₀ starts.", "host's_gap_eV": 5.8, "levels": {"(+3/+2)": {"r²SCAN's_level_as_percent_of_HSE06's_gap": 45, "G₀W₀'s_level_above_its_valence_band_eV": 2.38, "as_percent_of_its_gap": 41, "steps": [{"from_charge": 3, "to_charge": 2, "G₀W₀'s_level_with_the_atoms_held_eV": 3.56, "r²SCAN's_relaxation_energy_eV": 1.17, "change_in_a_larger_supercell_eV": -0.01}]}, "(0/−1)": {"r²SCAN's_level_as_percent_of_HSE06's_gap": 67, "G₀W₀'s_level_above_its_valence_band_eV": 3.87, "as_percent_of_its_gap": 67, "steps": [{"from_charge": -1, "to_charge": 0, "G₀W₀'s_level_with_the_atoms_held_eV": 2.82, "change_in_a_larger_supercell_eV": -0.03}]}}}}, "HSE06": {"method": {"name": "HSE06 supercell at one k-point, with the atoms relaxed from where r²SCAN left them after a search in PBEsol, and corrected for its size, with r²SCAN's changes of energy in a larger supercell of 190 atoms", "program": "Our DFT code, after the semilocal runs in VASP 6.6.1, with our own scripts for the search, the relaxations and the size correction", "known_error": "As it's run here, against 33 measured levels of 4d and 5d metals on a site (21 in Si or Ge), this method was 0.12 eV off on average, or 10% of the gap (32% at worst), and mostly too high, where guessing mid-gap is 26% off. Any that it didn't find in the gap (6) count as at its edge. That passed our mark. The tests of the method as it's run here weren't blind: the calculation, and our rules for which values count, were refined after results on those cases had been seen, though nothing was fitted to them."}, "values": {"host_band_gap_eV": 5.43, "stable_charges": [3, 2, 1, 0, -1], "further_charges_may_be_stable": true, "transition_levels": [{"charges": "+3/+2", "above_valence_band_eV": 2.29, "below_conduction_band_eV": 3.14}, {"charges": "+2/+1", "above_valence_band_eV": 2.34, "below_conduction_band_eV": 3.08}, {"charges": "+1/0", "above_valence_band_eV": 3.45, "below_conduction_band_eV": 1.97}, {"charges": "0/-1", "above_valence_band_eV": 3.86, "below_conduction_band_eV": 1.57}], "capture_of_a_carrier": {"charge_before": 2, "captures": "electron", "zero_phonon_line_eV": 3.08, "relaxation_energy_eV": 1.46, "mean_phonon_energy_meV": 70, "huang_rhys_factor": 21.0, "classical_barrier_to_nonradiative_capture_eV": 0.45, "emission_peak_if_radiative_eV": 1.63, "emission_width_at_300_K_eV": 0.8}}}, "DD-RSH-CAM": {"method": {"name": "DD-RSH-CAM supercell at one k-point, with the atoms relaxed from where r²SCAN left them after a search in PBEsol, and corrected for its size, with r²SCAN's changes of energy in a larger supercell of 190 atoms", "program": "Our DFT code, after the semilocal runs in VASP 6.6.1, with our own scripts for the search, the relaxations and the size correction", "known_error": "As it's run here, against 31 measured levels of 4d and 5d metals on a site (21 in Si or Ge), this method was 0.17 eV off on average, or 13% of the gap (32% at worst), and mostly too high, where guessing mid-gap is 25% off. Any that it didn't find in the gap (6) count as at its edge. That passed our mark. It gave no value for 2 more. The tests of the method as it's run here weren't blind: the calculation, and our rules for which values count, were refined after results on those cases had been seen, though nothing was fitted to them."}, "values": {"host_band_gap_eV": 6.54, "stable_charges": [3, 1, 0, -1], "further_charges_may_be_stable": true, "transition_levels": [{"charges": "+3/+1", "above_valence_band_eV": 2.74, "below_conduction_band_eV": 3.8}, {"charges": "+1/0", "above_valence_band_eV": 4.3, "below_conduction_band_eV": 2.24}, {"charges": "0/-1", "above_valence_band_eV": 4.98, "below_conduction_band_eV": 1.56}]}}}, "formation_energy_from_the_elements_in_mid_gap": {"about": "The guest comes from its element at 0 K, and any atom that it replaces returns to its own, so no compound limits their chemical potentials. The Fermi level is in the middle of HSE06's gap, and each method has its own lowest charge there. The elements have r²SCAN's structures and magnetic orders in each method, but for weak moments and moves worth under 0.05 eV, and any change that r²SCAN found in a larger supercell is added in each. Unless it's noted otherwise, the r²SCAN and rev-vdW-DF2 values are VASP's, shifted by our DFT code's difference from it on single points in r²SCAN. The HSE06 value comes from the same code and supercells as its levels, with no dispersion forces. The rev-vdW-DF2 value comes from single points in VASP on r²SCAN's structures and spins, at each charge within 0.5 eV of the lowest in r²SCAN. HSE06's and rev-vdW-DF2's formation energies haven't been checked against measurements. HSE06's value rests on elemental Pd, and a hybrid is poorly suited to a metal with partly filled d bands.", "r²SCAN": {"program": "VASP, shifted towards our DFT code", "charge": 1, "energy_eV": 4.56}, "HSE06": {"program": "our DFT code", "charge": 1, "energy_eV": 4.27, "by_charge_with_fermi_level_at_valence_band_top_eV": {"+3": -3.08, "+2": -0.79, "+1": 1.55, "0": 5.01, "−1": 8.86}}, "rev-vdW-DF2": {"program": "VASP, shifted towards our DFT code", "charge": 1, "energy_eV": 4.91}, "agreement": {"on_the_sign": "they agree", "spread_eV": 0.64, "spread_as_percent_of_the_mean_size": 14}}, "explaining_quantities": {"about": "These are for the first supercell, and the charges that came out stable, except those whose energy is only an estimate. Each functional relaxes from the last one's structure, and stops once it's predicted to gain under 8 meV more (16 in r²SCAN, after its first step), so distances may be a few hundredths of an Å off its own minimum, or still the last one's. One k-point can split bonds that should be equal, by as much as 6% for a soft centre in a narrow gap, and so a splitting of that size doesn't show a real distortion. A guest's move off its site may be false too. Orbitals are Kohn–Sham ones at the supercell's one k-point, which misses the band edges, and count from that functional's own valence-band top with no correction for the cell's charge, so they aren't transition levels. The nearest atoms needn't all be bonded.", "host_band_edges_on_r²SCAN's_structure_with_the_mean_potentials_aligned": {"r²SCAN": {"valence_band_top_eV": 0.0, "conduction_band_bottom_eV": 4.33}, "HSE06": {"valence_band_top_eV": -0.72, "conduction_band_bottom_eV": 4.71}}, "host_static_permittivity_in_r²SCAN_principal_values": [34.2, 39.5, 39.5], "r²SCAN": {"moments_and_shares": "within VASP's atomic spheres", "nearest_atoms_of_the_replaced_atom_Å": {"O": [2.03, 2.03, 2.03, 2.27, 2.28, 2.28]}, "by_charge": {"+3": {"nearest_atoms_Å": {"O": [1.99, 2.0, 2.0, 2.04, 2.04, 2.04]}, "guest_off_its_site_Å": 0.28, "largest_move_of_a_host_atom_Å": 0.15, "the_cell's_moment_μB": 0, "highest_filled_orbital": {"eV": 0.0, "percent_on_the_guest": 17}, "lowest_empty_orbital": {"eV": 2.37, "percent_on_the_guest": 52}}, "+2": {"nearest_atoms_Å": {"O": [2.04, 2.04, 2.05, 2.22, 2.22]}, "guest_off_its_site_Å": 0.22, "largest_move_of_a_host_atom_Å": 0.13, "the_cell's_moment_μB": 1, "moment_on_the_guest_μB": 0.61, "highest_filled_orbital": {"eV": 1.39, "percent_on_the_guest": 51}, "lowest_empty_orbital": {"eV": 2.35, "percent_on_the_guest": 54}}, "+1": {"nearest_atoms_Å": {"O": [2.17, 2.17, 2.18, 2.24, 2.24, 2.24]}, "guest_off_its_site_Å": 0.12, "largest_move_of_a_host_atom_Å": 0.11, "the_cell's_moment_μB": 2, "moment_on_the_guest_μB": 1.33, "highest_filled_orbital": {"eV": 1.42, "percent_on_the_guest": 52}, "lowest_empty_orbital": {"eV": 3.21, "percent_on_the_guest": 68}}, "0": {"nearest_atoms_Å": {"O": [2.13, 2.2, 2.3, 2.33, 2.35, 2.57]}, "guest_off_its_site_Å": 0.12, "largest_move_of_a_host_atom_Å": 0.38, "the_cell's_moment_μB": 1, "moment_on_the_guest_μB": 0.78, "highest_filled_orbital": {"eV": 2.54, "percent_on_the_guest": 74}, "lowest_empty_orbital": {"eV": 3.59, "percent_on_the_guest": 73}}, "-1": {"nearest_atoms_Å": {"O": [2.07, 2.43, 2.74, 2.8], "Ta": [2.69]}, "guest_off_its_site_Å": 0.74, "largest_move_of_a_host_atom_Å": 0.43, "the_cell's_moment_μB": 0, "highest_filled_orbital": {"eV": 2.55, "percent_on_the_guest": 74}, "lowest_empty_orbital": {"eV": 4.42, "percent_on_the_guest": 1}}}}, "HSE06": {"moments_and_shares": "Hirshfeld's and Voronoi's, in our DFT code", "nearest_atoms_of_the_replaced_atom_Å": {"O": [2.04, 2.04, 2.05, 2.28, 2.28, 2.29]}, "by_charge": {"+3": {"nearest_atoms_Å": {"O": [1.97, 1.97, 1.97, 2.03, 2.03, 2.03]}, "guest_off_its_site_Å": 0.31, "largest_move_of_a_host_atom_Å": 0.15, "the_cell's_moment_μB": 0, "highest_filled_orbital": {"eV": -0.06, "percent_on_the_guest": 5}, "lowest_empty_orbital": {"eV": 3.7, "percent_on_the_guest": 44}}, "+2": {"nearest_atoms_Å": {"O": [2.01, 2.01, 2.03, 2.2, 2.23]}, "guest_off_its_site_Å": 0.25, "largest_move_of_a_host_atom_Å": 0.13, "the_cell's_moment_μB": 1, "moment_on_the_guest_μB": 0.61, "highest_filled_orbital": {"eV": 1.26, "percent_on_the_guest": 39}, "lowest_empty_orbital": {"eV": 3.78, "percent_on_the_guest": 48}}, "+1": {"nearest_atoms_Å": {"O": [2.17, 2.18, 2.18, 2.21, 2.22, 2.22]}, "guest_off_its_site_Å": 0.14, "largest_move_of_a_host_atom_Å": 0.09, "the_cell's_moment_μB": 2, "moment_on_the_guest_μB": 1.36, "highest_filled_orbital": {"eV": 1.28, "percent_on_the_guest": 40}, "lowest_empty_orbital": {"eV": 4.61, "percent_on_the_guest": 60}}, "0": {"nearest_atoms_Å": {"O": [2.15, 2.2, 2.31, 2.34, 2.36, 2.55]}, "guest_off_its_site_Å": 0.09, "largest_move_of_a_host_atom_Å": 0.32, "the_cell's_moment_μB": 1, "moment_on_the_guest_μB": 0.79, "highest_filled_orbital": {"eV": 2.47, "percent_on_the_guest": 66}, "lowest_empty_orbital": {"eV": 5.22, "percent_on_the_guest": 61}}, "-1": {"nearest_atoms_Å": {"O": [2.45, 2.74, 2.78], "Ta": [2.69]}, "guest_off_its_site_Å": 0.74, "largest_move_of_a_host_atom_Å": 0.4, "the_cell's_moment_μB": 0, "highest_filled_orbital": {"eV": 2.77, "percent_on_the_guest": 64}, "lowest_empty_orbital": {"eV": 5.56, "percent_on_the_guest": 0}}}}, "DD-RSH-CAM": {"moments_and_shares": "Hirshfeld's and Voronoi's, in our DFT code", "nearest_atoms_of_the_replaced_atom_Å": {"O": [2.28, 2.29, 2.3]}, "by_charge": {"+3": {"nearest_atoms_Å": {"O": [1.94, 1.95, 1.95, 2.03, 2.03, 2.03]}, "guest_off_its_site_Å": 0.33, "largest_move_of_a_host_atom_Å": 0.17, "the_cell's_moment_μB": 0, "highest_filled_orbital": {"eV": -0.05, "percent_on_the_guest": 2}, "lowest_empty_orbital": {"eV": 5.12, "percent_on_the_guest": 44}}, "+1": {"nearest_atoms_Å": {"O": [2.18, 2.18, 2.18, 2.21, 2.21, 2.21]}, "guest_off_its_site_Å": 0.14, "largest_move_of_a_host_atom_Å": 0.08, "the_cell's_moment_μB": 2, "moment_on_the_guest_μB": 1.46, "highest_filled_orbital": {"eV": 0.94, "percent_on_the_guest": 32}, "lowest_empty_orbital": {"eV": 6.26, "percent_on_the_guest": 53}}, "0": {"nearest_atoms_Å": {"O": [2.19, 2.21, 2.33, 2.35, 2.38, 2.56]}, "guest_off_its_site_Å": 0.07, "largest_move_of_a_host_atom_Å": 0.26, "the_cell's_moment_μB": 1, "moment_on_the_guest_μB": 0.84, "highest_filled_orbital": {"eV": 2.45, "percent_on_the_guest": 66}, "lowest_empty_orbital": {"eV": 6.74, "percent_on_the_guest": 4}}, "-1": {"nearest_atoms_Å": {"O": [2.1, 2.48, 2.75, 2.76], "Ta": [2.68]}, "guest_off_its_site_Å": 0.73, "largest_move_of_a_host_atom_Å": 0.4, "the_cell's_moment_μB": 0, "highest_filled_orbital": {"eV": 2.94, "percent_on_the_guest": 65}, "lowest_empty_orbital": {"eV": 6.69, "percent_on_the_guest": 0}}}}}, "structure": {"host": {"relaxed_in": "r²SCAN", "relaxed_by": "our DFT code", "cell": {"a": 5.137, "c": 13.801}, "sites": [["Li", "6a", 0, 0, 0], ["Ta", "6a", 0, 0, 0.2171], ["O", "18b", 0.0471, 0.3436, 0.286]], "starting_structure": "a measured one from the Crystallography Open Database"}, "defect_in_r²SCAN": {"supercell_vectors_Å": [[5.137, -8.898, 0.0], [-5.137, -8.898, 0.0], [-5.137, -2.966, -9.201]], "the_16_nearest_atoms_from_the_guest_by_charge_Å": {"+3": [["O", 0.64, -1.38, 1.29], ["O", 0.88, 1.25, 1.29], ["O", -1.52, 0.14, 1.3], ["O", -0.93, 1.57, -0.91], ["O", -0.9, -1.59, -0.91], ["O", 1.82, 0.02, -0.92], ["Ta", 0.0, 0.0, 2.86], ["Ta", 2.7, 1.52, 0.37], ["Ta", -0.04, -3.1, 0.36], ["Ta", -2.67, 1.58, 0.37], ["O", 1.53, -2.81, -0.94], ["O", -3.2, 0.08, -0.95], ["O", 1.67, 2.74, -0.94], ["Ta", 0.05, 3.01, -1.93], ["Ta", -2.64, -1.46, -1.93], ["Ta", 2.58, -1.55, -1.93]], "+2": [["O", -1.54, 0.14, 1.33], ["O", 1.84, 0.04, -0.88], ["O", 0.88, 1.26, 1.36], ["O", -0.92, -1.64, -0.87], ["O", -1.07, 1.71, -0.92], ["O", 0.65, -1.5, 1.5], ["Ta", -0.01, -0.01, 2.88], ["Ta", 2.65, 1.53, 0.43], ["Ta", -0.02, -3.05, 0.48], ["Ta", -2.67, 1.58, 0.42], ["O", 1.53, -2.8, -0.86], ["O", 1.63, 2.76, -0.87], ["O", -3.23, 0.08, -0.88], ["Ta", 2.57, -1.54, -1.87], ["Ta", -2.64, -1.46, -1.86], ["Ta", 0.01, 3.02, -1.86]], "+1": [["O", -0.95, -1.77, -0.82], ["O", 2.01, 0.07, -0.83], ["O", -1.07, 1.7, -0.83], ["O", 0.66, -1.47, 1.55], ["O", 0.94, 1.31, 1.56], ["O", -1.61, 0.16, 1.56], ["Ta", 0.0, 0.0, 2.95], ["Ta", 2.63, 1.52, 0.56], ["Ta", -0.01, -3.04, 0.56], ["Ta", -2.64, 1.52, 0.56], ["O", 1.64, 2.76, -0.76], ["O", -3.21, 0.04, -0.77], ["O", 1.56, -2.8, -0.77], ["Ta", 0.02, 3.0, -1.77], ["O", 1.01, -1.33, -3.07], ["Ta", -2.62, -1.49, -1.76]], "0": [["O", 1.98, 0.08, -0.77], ["O", -1.19, 1.68, -0.76], ["O", 0.6, -1.48, 1.65], ["O", -1.68, 0.14, 1.62], ["O", -1.12, -1.92, -0.74], ["O", 0.93, 1.43, 1.92], ["Ta", 2.41, 1.46, 0.68], ["Ta", -0.1, 0.0, 2.99], ["Ta", -0.11, -3.01, 0.65], ["Ta", -2.72, 1.47, 0.64], ["O", 1.51, 2.74, -0.65], ["O", 1.46, -2.82, -0.68], ["O", 0.54, 1.5, -2.98], ["O", -3.32, 0.0, -0.67], ["Ta", 2.49, -1.56, -1.7], ["O", 0.89, -1.36, -2.98]], "-1": [["O", 1.95, 0.6, -0.24], ["O", -1.43, -1.5, -0.06], ["O", -1.35, 2.02, -0.09], ["Ta", 2.18, -1.17, -1.05], ["O", 0.4, -1.19, 2.43], ["O", 0.68, -1.07, -2.5], ["Ta", -0.26, -2.52, 1.21], ["O", 1.31, -2.62, -0.1], ["O", 0.65, 1.67, 2.33], ["O", -1.9, 0.48, 2.26], ["O", 0.34, 1.87, -2.38], ["O", -2.0, 0.12, -2.41], ["Ta", 2.24, 1.86, 1.28], ["Li", -0.36, -2.69, -1.79], ["Ta", -0.33, 0.33, -3.34], ["Ta", -3.01, -1.15, -1.11]]}}}, "notes": {"on all the methods": ["Charges from +3 to −1 were calculated, in a supercell of 80 atoms whose images lie 10.3 Å apart. There, at one mean-value k-point, away from Γ, VASP relaxed 73 defect structures with PBEsol, and then, with r²SCAN, the best at each charge that the defect held. A relaxation stops, often at its first step in the second functional, once it is predicted to gain under 4 meV more in the first or 8 meV in the second (16 after its first step), and that gain is counted. One that runs out of steps may have up to 50 meV left. The size correction (after Kumagai and Oba) uses a static permittivity of 34 to 39 by axis. Of the structures in PBEsol, 36 began from random distortions, at charges of +3, +2, +1, 0 and −1. Where PBEsol left other forms near the best there, the lowest few were relaxed in r²SCAN too. Last, eight in PBEsol began from the best structure of a nearby charge. That stage found no clearly lower state that is counted. Since the first supercell's size can decide between close structures, one more of them, at a charge of −1, was relaxed in r²SCAN in a larger one too. No clearly lower state came of that.", "No charge more positive than +3 was calculated, though it may reach one, so a level may be missing, and the formation energy too high.", "Only the nearest neighbours are listed, so longer bonds may be left out.", "Every value leaves out spin–orbit coupling, which in r²SCAN narrows the host's gap by 0.12 eV (3%).", "The host was relaxed with its symmetry kept. On a coarser k-mesh that both codes took, VASP's gap with the supercell's PAW files differs from our DFT code's in HSE06 by −0.098 eV (−1.8%), and in DD-RSH-CAM by −0.198 eV (−3.0%). The conduction-band bottom is set by our DFT code's gap, so depths below it from VASP's cells would change by as much against VASP's own.", "DD-RSH-CAM's share of exact exchange comes from the electronic permittivity in r²SCAN, and wasn't made self-consistent. Fitted to the screening in the random-phase approximation on r²SCAN's bands, its inverse range is 1.42 Å⁻¹.", "The search can still miss a lower structure. In 91 settled defects of a random sample, twelve further random starting structures at each charge that they held lowered the least energy at some Fermi level by over 0.1 eV in 11, in r²SCAN's first supercell. The median of those falls was 0.4 eV (17% of the gap), and the largest 1.9 eV. Counting unstable charges too, 27 of 424 states fell by over 0.1 eV. This record's values include no such further random structures.", "To scale any error here, 0.1 eV is 1.8% of this crystal's gap in HSE06. The tests and other runs of ours that the methods' notes cite mostly used earlier builds of the programs."], "on r²SCAN": ["Aligned by the mean electrostatic potential, HSE06's valence-band top lies 0.72 eV below r²SCAN's, and its conduction-band bottom 0.38 eV above r²SCAN's, whose gap is 4.33 eV with the supercell's settings. Unless it is said below, a deep level stays put while those edges move, so its depth changes by that edge's shift.", "With r²SCAN, VASP also relaxed the states that are stable or nearly so in a larger supercell, of 190 atoms whose images lie 13.7 Å apart, and corrected them likewise. That changed their energies by −0.02 eV at +3, −0.03 eV at +2, 0.00 eV at +1, −0.04 eV at 0 and −0.06 eV at −1. The results include those changes, while the structures and the relaxation that follows a capture are the first cell's. Any other charge takes the change of the nearest one that was repeated. Counting from the valence-band top, the first cell alone gave (+3/+2) at 2.43 eV; (+2/+1) at 2.45 eV; (+1/0) at 3.58 eV; (0/−1) at 3.68 eV.", "At a charge of +1, with two unpaired electrons and 68% of the atoms' spin on one Pd, it has 6 O at 2.17 to 2.24 Å, where Li had 6 O at 2.04 to 2.28 Å. At a charge of 0, with one unpaired electron and 73% of the atoms' spin on one Pd, it has 6 O at 2.13 to 2.57 Å, where Li had 6 O at 2.04 to 2.28 Å. At a charge of +2, with one unpaired electron and 63% of the atoms' spin on one Pd, it has 6 O at 2.04 to 2.22 Å, where Li had 6 O at 2.04 to 2.28 Å. At a charge of +3, it has 6 O at 1.99 to 2.04 Å, where Li had 6 O at 2.04 to 2.28 Å, and lies 0.3 Å off the site.", "At a charge of +2 the defect can capture an electron from the conduction-band bottom, which frees 2.96 eV. The atoms then move, by 2.3 amu^½ Å in mass-weighted distance, and give 1.22 eV to phonons, so the emission peaks at 1.74 eV. Of that relaxation, 0.38 eV is the correction for the cell's size, mostly for the ions' polarisation beyond it. The motion and its forces are only those within the cell. By the forces that set off that motion, the phonons' mean energy is 65 meV, and so the Huang–Rhys factor is 19. That makes the band 0.66 eV wide at half its height in the cold, and 0.72 eV at 300 K. The two states' parabolas cross 0.62 eV up, which is the classical barrier to capture without light. Any error in HSE06's gap passes into these energies. Stiff modes rule the phonons' mean energy, so the Huang–Rhys factor is a lower bound. This isn't the light of a transition within Pd's own d or f shells, which wasn't calculated. In our tests of an earlier version of this method in GaN, emission peaks were 0.15 to 0.9 eV too low, or 4 to 26% of its gap.", "Where Pd has a partly filled d or f shell, its levels are less sure, since r²SCAN misplaces such a shell.", "O₂ is taken as no richer than at 1000 K and 1 bar, and all else is at 0 K. With the Fermi level less than 2.11 eV above the valence-band top its energy is below zero, so it would form until it had pushed the Fermi level back.", "The charges +2 and 0 are stable by 0.06 eV at most, which is within this method's error, so they may not all be stable. In such a compound of Ta, HSE06's gap may be too wide as well as too narrow, and the levels' depths err with it. The edges' error also passes into the formation energies of charged states, and of those with a shallow or localised carrier.", "The chemical potentials rest on energies at 0 K in r²SCAN, by our DFT code, of the elements, the host and any competing phases, each relaxed within its symmetry and searched for lower magnetic states in small cells. Those phases were picked from lists of known and predicted crystals by earlier calculations and learned potentials' estimates, so one may have been missed. Unmeasured cells that seem to be only the host with a little of the guest weren't counted."], "on HSE06": ["Our DFT code then relaxed the perfect cell and five of the defect's structures in HSE06, on the same lattice. The perfect cell's atoms moved by up to 0.02 Å, which gained 0.08 eV, and the defect's structures were given the same moves beforehand. The valence-band top and the gap of 5.43 eV are HSE06's by our DFT code for the crystal's own cell, whose atoms were relaxed likewise, but on a k-mesh and with its symmetry kept. That narrowed the gap by 0.01 eV.", "At each structure's end our DFT code searched for a lower electronic state, with the net spin free. The atoms were held in that search, so it can miss a state that is lower only once they have moved. For the states that count it found none more than 0.03 eV lower.", "With r²SCAN, VASP also relaxed the states that are stable or nearly so in a larger supercell, of 190 atoms whose images lie 13.7 Å apart, and corrected them likewise. That changed their energies by −0.02 eV at +3, −0.03 eV at +2, 0.00 eV at +1, −0.04 eV at 0 and −0.06 eV at −1. HSE06 wasn't run in that cell, and its energies at those charges are given the same changes. Any other charge takes the change of the nearest one that was repeated.", "As the Fermi level rises through the gap, the defect's charge goes from +3 to +2, then +1, then 0, then −1. (+3/+2) lies 2.29 eV above the valence-band top and 3.14 eV below the conduction-band bottom. (+2/+1) lies 2.34 eV above the valence-band top and 3.08 eV below the conduction-band bottom. (+1/0) lies 3.45 eV above the valence-band top and 1.97 eV below the conduction-band bottom. (0/−1) lies 3.86 eV above the valence-band top and 1.57 eV below the conduction-band bottom.", "Counting from the valence-band top, the study from r²SCAN's energies, in HSE06's gap of 5.44 eV on r²SCAN's structure, has (+3/+2) at 2.42 eV; (+2/+1) at 2.48 eV; (+1/0) at 3.54 eV; (0/−1) at 3.65 eV.", "At a charge of +1, with two unpaired electrons and 68% of the atoms' spin on one Pd, it has 6 O at 2.17 to 2.22 Å, where Li had 6 O at 2.05 to 2.29 Å. At a charge of +2, with one unpaired electron and 61% of the atoms' spin on one Pd, it has 6 O at 2.01 to 2.23 Å, where Li had 6 O at 2.05 to 2.29 Å. At a charge of 0, with one unpaired electron and 77% of the atoms' spin on one Pd, it has 6 O at 2.15 to 2.55 Å, where Li had 6 O at 2.05 to 2.29 Å. At a charge of +3, it has 6 O at 1.97 to 2.03 Å, where Li had 6 O at 2.05 to 2.29 Å, and lies 0.3 Å off the site.", "The defect's own relaxation in HSE06 gained 0.06 eV at +3, 0.04 eV at +2, 0.02 eV at +1, 0.03 eV at 0 and 0.02 eV at −1.", "At a charge of +2 the defect can capture an electron from the conduction-band bottom, which frees 3.08 eV. The atoms then move, by 2.4 amu^½ Å in mass-weighted distance, and give 1.46 eV to phonons, so the emission peaks at 1.63 eV. Of that relaxation, 0.39 eV is the correction for the cell's size, mostly for the ions' polarisation beyond it. The motion and its forces are only those within the cell. By the forces that set off that motion, the phonons' mean energy is 70 meV, and so the Huang–Rhys factor is 21. That makes the band 0.75 eV wide at half its height in the cold, and 0.80 eV at 300 K. The two states' parabolas cross 0.45 eV up, which is the classical barrier to capture without light. Any error in HSE06's gap passes into these energies. Stiff modes rule the phonons' mean energy, so the Huang–Rhys factor is a lower bound. This isn't the light of a transition within Pd's own d or f shells, which wasn't calculated. This hybrid's light, as it's calculated here, wasn't checked against measurement.", "Where Pd has a partly filled d or f shell, its levels are less sure, since its starting structures and spins come from semilocal functionals, and a hybrid too can misplace such a shell.", "The charge +2 is stable by only 0.02 eV, which is within this method's error, so it may not be stable at all. In such a compound of Ta, HSE06's gap may be too wide as well as too narrow, and the levels' depths err with it."], "on DD-RSH-CAM": ["Our DFT code then relaxed the perfect cell and five of the defect's structures in DD-RSH-CAM, on the same lattice. The perfect cell's atoms moved by up to 0.04 Å, which gained 0.30 eV, and the defect's structures were given the same moves beforehand. The valence-band top and the gap of 6.54 eV are DD-RSH-CAM's by our DFT code for the crystal's own cell, whose atoms were relaxed likewise, but on a k-mesh and with its symmetry kept. That narrowed the gap by 0.01 eV. DD-RSH-CAM's share of exact exchange falls from 100% at short range to 22% at long range, which is the inverse of the crystal's electronic permittivity, and is half way between at 0.3 Å. Where a band edge is made of d levels whose shell isn't full, DD-RSH-CAM's gap can be far too wide: by 1 to 3 eV in the monoxides from MnO to NiO (Liu et al., 2020, J. Phys.: Condens. Matter 32, 015502). In our tests it is 0.7 eV too wide in TiO₂, whose shell is empty, and in LiCoO₂, whose cobalt has no moment, it is 6.5 eV where HSE06 gives 4.2.", "At each structure's end our DFT code searched for a lower electronic state, with the net spin free. The atoms were held in that search, so it can miss a state that is lower only once they have moved. For the states that count it found none more than 0.03 eV lower.", "With r²SCAN, VASP also relaxed the states that are stable or nearly so in a larger supercell, of 190 atoms whose images lie 13.7 Å apart, and corrected them likewise. That changed their energies by −0.02 eV at +3, −0.03 eV at +2, 0.00 eV at +1, −0.04 eV at 0 and −0.06 eV at −1. DD-RSH-CAM wasn't run in that cell, and its energies at those charges are given the same changes. Any other charge takes the change of the nearest one that was repeated.", "As the Fermi level rises through the gap, the defect's charge goes from +3 to +1, then 0, then −1. (+3/+1) lies 2.74 eV above the valence-band top and 3.80 eV below the conduction-band bottom. It takes more than one electron at once, but there the charge +2 lies 0.05 eV higher, so near that a negative U isn't shown. (+1/0) lies 4.30 eV above the valence-band top and 2.24 eV below the conduction-band bottom. (0/−1) lies 4.98 eV above the valence-band top and 1.56 eV below the conduction-band bottom.", "Counting from the valence-band top, the study from r²SCAN's energies, in HSE06's gap of 5.4 eV, has (+3/+2) at 2.42 eV; (+2/+1) at 2.48 eV; (+1/0) at 3.54 eV; (0/−1) at 3.65 eV. That puts (+3/+2) 3.02 eV, (+2/+1) 2.96 eV, (+1/0) 1.89 eV and (0/−1) 1.78 eV below HSE06's conduction-band bottom.", "The defect's own relaxation in DD-RSH-CAM gained 0.18 eV at +3, 0.11 eV at +2, 0.05 eV at +1, 0.07 eV at 0 and 0.06 eV at −1.", "The following capture's numbers are only for information, and aren't settled, since one of its two states isn't counted as stable. At a charge of +3 the defect can capture an electron from the conduction-band bottom, which frees 3.75 eV. The atoms then move, by 2.5 amu^½ Å in mass-weighted distance, and give 1.53 eV to phonons, so the emission peaks at 2.22 eV. Of that relaxation, 0.37 eV is the correction for the cell's size, mostly for the ions' polarisation beyond it. The motion and its forces are only those within the cell. By the forces that set off that motion, the phonons' mean energy is 75 meV, and so the Huang–Rhys factor is 20. That makes the band 0.80 eV wide at half its height in the cold, and 0.84 eV at 300 K. The two states' parabolas cross 0.81 eV up, which is the classical barrier to capture without light. Any error in DD-RSH-CAM's gap passes into these energies. This capture is at the level (+3/+2), 2.79 eV above the valence-band top and 3.75 eV below the conduction-band bottom. That isn't among the levels above, since the state at a charge of +2 misses being stable by 0.05 eV where it comes nearest.", "Where Pd has a partly filled d or f shell, its levels are less sure, since its starting structures and spins come from semilocal functionals, and a hybrid too can misplace such a shell."]}, "run_times": ["HSE06 single point, with a search for lower states, in our DFT code, 2 runs (80 atoms): 415 to 482 s each on 8 vCPUs (AMD EPYC).", "HSE06 relaxation, with a search for lower states, in our DFT code, 6 runs (80 atoms): 239 to 2,486 s each on 8 vCPUs (AMD EPYC, Intel Xeon).", "HSE06 band edges of the host in our DFT code (10 atoms): 16 s on 16 vCPUs (AMD EPYC).", "HSE06 relaxation of the host's own cell in our DFT code (10 atoms): 72 s on 8 vCPUs (Intel Xeon).", "HSE06 band edges of the host in our DFT code (10 atoms): 183 s on 8 vCPUs (Intel Xeon).", "DD-RSH-CAM single point, with a search for lower states, in our DFT code, 2 runs (80 atoms): 613 to 2,659 s each on 8 vCPUs (AMD EPYC).", "DD-RSH-CAM relaxation, with a search for lower states, in our DFT code, 7 runs (80 atoms): 610 to 6,650 s each on 8 vCPUs (AMD EPYC, Intel Xeon).", "DD-RSH-CAM band edges of the host in our DFT code (10 atoms): 32 s on 16 vCPUs (AMD EPYC).", "DD-RSH-CAM relaxation of the host's own cell in our DFT code (10 atoms): 115 s on 8 vCPUs (AMD EPYC).", "DD-RSH-CAM band edges of the host in our DFT code (10 atoms): 120 s on 8 vCPUs (AMD EPYC).", "HSE06 single point of a reference in our DFT code, 2 runs (1 atoms): 10 to 21 s each on 8 vCPUs (AMD EPYC).", "r²SCAN single point, with a search for lower states, in our DFT code, 6 runs (80 atoms): 51 to 181 s each on 8 vCPUs (AMD EPYC, Intel Xeon).", "r²SCAN single point of a reference in our DFT code, 2 runs (1 atoms): 3 s each on 8 vCPUs (AMD EPYC).", "G₀W₀ of the host in our DFT code (10 atoms): 7 s on 16 vCPUs (AMD EPYC).", "G₀W₀ of a doped supercell in our DFT code, 2 runs (80 atoms): 111 to 116 s each on 16 vCPUs (Intel Xeon)."]}